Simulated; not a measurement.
{"formula": "NbNiCuZn", "space_group": "P4mm", "property": "optical response and colour of a metal", "method": {"name": "r²SCAN", "program": "dft", "known_error": "In our tests on 21 metals, its reflectance near 633 nm missed the measured one by 4 percentage points in the median, but by 19 to 28 in copper, TiN and AuAl₂, and in an earlier test by 38 in VN."}, "notes": ["The spectrum is that of independent particles, without local fields or spin–orbit coupling. The free electrons' damping isn't calculated, but taken as 0.1 eV. The transitions between bands are smeared by 0.1 eV, and their lifetimes, which would smooth peaks and dips, are left out.", "A reflectance is a flat surface's at normal incidence, and the colour is that of its mirror reflection in daylight. They and ε are means over polarisations. The film is free-standing and has that mean ε, and the sunlight is AM1.5G. The sphere is far smaller than the wavelength, and a value for a range is a mean over photon energy. The dip is the lowest clear local minimum from 390 to 750 nm, and its place is only rough.", "r²SCAN puts the filled d bands of Cu too high, so any transitions from them begin too low, in a true metal by some tenths of an eV.", "The lowest plasmon is taken as the first energy at which ε₁ rises through zero with an ε₂ under 2, or under 5 if that zero is sharp. The strongest peak of energy loss can lie far higher. Over 8 eV ε₁ often grazes zero, so the plasmon can be many eV wide, and another zero could have counted. Its energy hasn't been tested against measurement."], "structure": {"cell": {"a": 2.748, "c": 7.006}, "sites": [["Nb", "1a", 0, 0, 0], ["Ni", "1b", 0.5, 0.5, 0.2616], ["Cu", "1b", 0.5, 0.5, 0.7158], ["Zn", "1a", 0, 0, 0.482]], "relaxed_in": "r²SCAN", "starting_structure": "a calculated one from the Alexandria database"}, "values": {"unscreened_plasma_energy_of_free_electrons_eV": 5.94, "least_unscreened_plasma_energy_over_polarisations_eV": 4.74, "polarisation_of_plasmon_and_onset": "across c", "lowest_plasmon_eV": 14.29, "interband_onset_eV": null, "reflectance_percent": {"450 nm": 43, "550 nm": 50, "633 nm": 61, "650 nm": 62}, "permittivity_at_633_nm": {"ε1": -7.7, "ε2": 14}, "dip_in_reflectance": {"wavelength_nm": 480, "reflectance_percent": 41}, "interband_ε2": {"0.5 eV": 71, "0.75 eV": 60, "1 eV": 36, "1.25 eV": 26, "1.5 eV": 20, "2 eV": 13, "3 eV": 16, "5 eV": 9.5}, "plasmonic_quality_−ε1/ε2_at_633_nm": 0.53, "colour_CIELAB": {"L*": 77, "a*": 7, "b*": 8, "C*": 11}, "sunlight_absorbed_by_an_opaque_piece_percent": 35, "daylight_through_a_10_nm_film_percent": 34, "width_of_hyperbolic_range_eV": 0.0, "absorption_of_a_small_sphere_in_water_um2_per_um3": {"400 to 700 nm": 17, "700 to 1350 nm": 4.5}, "mean_interband_ε2_from_800_to_2500_nm": 41}, "ground_state": {"method": "r²SCAN", "program": "dft", "energy_above_hull_meV_per_atom": 67, "magnetic_order": "none"}, "notes_on_the_results": {"notes": ["The free electrons' plasma energy is 5.94 eV (6.5 across c and 4.7 along c). The plasmon is given for light polarised across c, where the crystal conducts best. That polarisation's ε₁ first rises through zero at 2.49 eV, but with an ε₂ of 11 that is too damped to count as a plasmon. The lowest zero that is sharp, or has little loss, is the plasmon at 14.29 eV.", "Up to 8 eV, the mean ε₂ of the transitions between bands has a local peak of 19 at 3.2 eV. For light polarised across c, the ε₂ of the transitions between bands is already over 1 at 0.3 eV, the lowest energy that is looked at, so no onset is given. A clear window, in which it stays under 1 just above the plasmon, is looked for only where the plasmon lies under 5 eV.", "At 633 nm, depending on the polarisation, it reflects 64% across c and 56% along c, a contrast of 8 points.", "Between 0.5 and 5 eV, a small sphere of it in water absorbs with its most prominent peak at 2.42 eV, where its cross-section for each volume is 21 μm² per μm³ and ε is −1.5 + 11i for the polarisation that absorbs most. By 5 eV that cross-section has risen further, to 56. The sphere's plasmon needs ε₁ near −3.5 and a small ε₂.", "From 3.22 eV to 3.52 eV, ε₁ is negative for one polarisation and positive for another, and that is the widest of several such stretches. But to count as hyperbolic it has to be larger in size than ε₂ in both, and no such range is 0.05 eV wide. Within that stretch it comes nearest at 3.34 eV, where ε is −2.0 + 17i across c and 2.1 + 19i along c."]}, "run_times": {"this_property": ["r²SCAN single point with independent-particle optics (4 atoms, 1,152 k-points, 61 bands, k·p interpolation between the k-points): 55 s on 4 vCPUs (Intel Xeon)."]}}